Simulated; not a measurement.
{"material": "Pm-3m SrHg(100) on P6₃/m Nb₃Te₄(10-10)", "family": "joints between two conductors", "design": {"substrate": "Nb3Te4", "film": "SrHg", "fit": 1}, "method": "One abrupt interface between two stoichiometric slabs in vacuum, at 0 K, with the film strained to the substrate. Indices are on the axes of each space group's standard setting. Each crystal was relaxed beforehand in r²SCAN+rVV10 in VASP. The learned potential PET-MAD ranked its faces and endings, and with D3 chose the arrangement, and but for magnetic metals and some other magnets set the film's thinning and inner displacements and each slab's far face, which DFT holds as they are. r²SCAN+rVV10 in our DFT code (PAW, 480 eV, dipole correction) relaxed up to 6 Å on each side of the interface, and the same atoms of each slab alone, for up to three pairs of endings. The values are those of the pair with the highest work of separation less the cost of its two cuts, which is the potential's less what the bare slabs gain in DFT.", "check_against_measurements": {"summary": "The works were compared with published values for 30 pairs. The 6 pairs of solid elements, whose values rest on estimated surface energies, were 0.27 J/m² off (root mean square), but the 24 of a metal on a carbide, nitride or boride, mostly measured as liquid drops and then raised by 28% (the median by which the solid metals' calculated surface energies exceed their liquids' measured surface tensions), were 1.3 J/m² too high on average, and their differences hardly beat predicting none (1.15 against 1.26 J/m²). The work functions of 41 faces, nearly all of elements, were 0.31 eV off, and 0.11 eV too low on average. Works between other compounds, and the distance, are unchecked. About a fifth of the library was added after this comparison: most of its magnets, ordered alloys and semimetals, every crystal of over 24 atoms, and those with Pr, Nd or a noble gas.", "properties": {"work of separation": {"bar": "missed, with an error in a change of 1.18 J/m², against a bar of 0.45 and 1.44 for predicting no change", "least_change_taken_as_resolved": "1.45 J/m²"}, "contact potential": {"bar": "missed, with an error in a change of 0.41 eV, against a bar of 0.30 and 0.82 for predicting no change", "least_change_taken_as_resolved": "0.45 eV"}}}, "warnings": ["Nothing tests how far the two crystals would react in time, or whether this interface could be grown. Other faces, endings or oxygen contents can give very different values."], "caution": "Some of these results are doubtful; see the notes after them.", "substrate": {"formula": "Nb3Te4", "space_group": "P6_3/m", "lattice_lengths_A": [10.752, 10.752, 3.648], "face": "(10-10)", "cells_in_the_ending": 1, "outer_planes_before_relaxing": "Te, Te₂ at 0.6 Å, Nb at 1.1 Å, Nb₂ at 2.1 Å", "on_the_relaxed_bare_face": "each element's outermost atom lies at a depth of 0.0 Å for Te and 1.3 Å for Nb", "bare_work_function_eV": 4.75}, "film": {"formula": "SrHg", "space_group": "Pm-3m", "lattice_lengths_A": [3.949, 3.949, 3.949], "face": "(100)", "cells_in_the_ending": 1, "outer_planes_before_relaxing": "Sr, Hg at 2.0 Å", "on_the_relaxed_bare_face": "each element's outermost atom lies at a depth of 0.0 Å for Sr and 1.9 Å for Hg", "note": "The lattice lengths are the unstrained crystal's, and the bare levels the strained film's.", "bare_work_function_eV": 2.9}, "fit": "8 cells of SrHg(100) on 3 of Nb₃Te₄(10-10), with [01-1] along [1-210], in 117.7 Å² and 132 atoms; the film is strained by −2.0% and −3.7% in the plane and +2.7% along its normal", "values": {"work_of_separation_J_per_m2": 1.21, "shortest_distance_across_A": 3.13, "contact_potential_eV": -1.85}, "standard_errors": {}, "definitions": {"work_of_separation_J_per_m2": "The energy to part the interface into two relaxed slabs, with the film still strained.", "shortest_distance_across_A": "The shortest distance between an atom of the substrate and one of the film.", "contact_potential_eV": "The film's work function less the substrate's, on the bare faces that join."}, "search": ["the learned potential PET-MAD, with D3's dispersion, relaxed 32 placings of 4 pairs of endings, and has a work of separation of 1.35 J/m² for this one", "Nb₃Te₄ ends, before relaxing and in one cell of its face, in Te, Te₂ at 0.6 Å, Nb at 1.1 Å, Nb₂ at 2.1 Å", "SrHg ends, before relaxing and in one cell of its face, in Sr, Hg at 2.0 Å"], "other_endings": ["in the same DFT with Nb₃Te₄ ending in Nb, Te at 0.3 Å, Te at 1.5 Å, Nb at 1.9 Å and SrHg ending in Hg, Sr at 2.0 Å, which ranks 0.09 J/m² behind: contact potential +0.11 eV and work of separation 1.15 J/m², with a bare work function of 3.69 eV for Nb₃Te₄, a bare work function of 3.80 eV for SrHg and Hg–Nb nearest across (its joined cell's furthest atom, of Sr, moved 1.33 Å; less sure, for a rearranged joined cell and a slab that may have changed form)", "in the same DFT with Nb₃Te₄ ending in Nb, Te at 0.3 Å, Te at 1.5 Å, Nb at 1.9 Å, which ranks 0.17 J/m² behind: contact potential −0.79 eV and work of separation 1.05 J/m², with a bare work function of 3.69 eV for Nb₃Te₄ and Sr–Te nearest across (its joined cell's furthest atom, of Sr, moved 3.89 Å; less sure, for a rearranged joined cell and the start of a reaction or of mixing)"], "bonding": "shortest distance across 3.13 Å (Sr–Te, the film's atom first); contacts within 1.17 times their covalent radii and 0.7 Å of both atoms' shortest: Sr–Te 17.0 per nm² at 3.13–3.69 Å, Sr–Nb 0.8 per nm² at 3.85 Å", "structure": {"cell_A": [[0.0, 10.752, 0.0], [-10.945, 0.0, 0.0], [0.0, 0.0, 43.2]], "symbols": "Nb Te Te Nb Te Te Te Nb Nb Nb Nb Te Te Te Nb Te Te Nb Te Te Te Nb Nb Nb Nb Te Te Te Nb Te Te Nb Te Te Te Nb Nb Nb Nb Te Te Te Nb Te Te Nb Te Te Te Nb Nb Nb Nb Te Te Te Nb Te Te Nb Te Te Te Nb Nb Nb Nb Te Te Te Nb Te Te Nb Te Te Te Nb Nb Nb Nb Te Te Te Hg Sr Hg Sr Hg Sr Hg Sr Hg Sr Hg Sr Hg Sr Hg Sr Hg Sr Hg Sr Hg Sr Hg Sr Hg Sr Hg Sr Hg Sr Hg Sr Hg Sr Hg Sr Hg Sr Hg Sr Hg Sr Hg Sr Hg Sr Hg Sr", "substrate_atoms": 84, "positions_from_the_learned_potential_A": [[-6.38, 5.92, 7.02], [-6.38, 3.24, 7.02], [-4.56, 7.57, 8.29], [-4.56, 4.71, 8.66], [-4.56, 2.14, 10.29], [-6.38, 5.37, 10.85], [-6.38, 9.61, 10.87], [-4.56, 7.57, 11.35], [-6.38, 1.54, 12.3], [-4.56, 3.84, 12.51], [-6.38, 8.55, 13.45], [-4.56, 6.49, 13.92], [-4.56, 10.75, 13.95], [-6.38, 3.22, 14.52], [-6.38, 0.67, 16.12], [-6.38, 8.65, 16.46], [-4.56, 2.1, 17.66], [-4.56, 10.09, 18.0], [-4.56, 7.49, 19.57], [-6.39, 0.09, 20.11], [-6.4, 4.35, 20.0], [-4.56, 2.32, 20.59], [-6.35, 6.86, 21.61], [-4.57, 9.29, 21.67], [-6.36, 3.39, 22.56], [-4.57, 1.32, 23.18], [-4.56, 5.34, 23.6], [-6.33, 8.66, 23.68], [-2.74, 5.92, 7.02], [-2.73, 3.24, 7.02], [-0.91, 7.57, 8.29], [-0.91, 4.71, 8.66], [-0.91, 2.14, 10.29], [-2.73, 5.37, 10.85], [-2.74, 9.61, 10.87], [-0.91, 7.57, 11.35], [-2.74, 1.54, 12.3], [-0.91, 3.84, 12.51], [-2.74, 8.55, 13.45], [-0.91, 6.49, 13.92], [-0.91, 10.75, 13.95], [-2.74, 3.22, 14.52], [-2.74, 0.67, 16.12], [-2.74, 8.65, 16.46], [-0.91, 2.1, 17.66], [-0.91, 10.09, 18.0], [-0.92, 7.52, 19.64], [-2.72, 0.09, 20.12], [-2.72, 4.34, 20.0], [-0.89, 2.29, 20.67], [-2.78, 6.86, 21.62], [-0.96, 9.31, 21.73], [-2.77, 3.39, 22.57], [-0.97, 1.5, 23.48], [-0.89, 5.49, 23.39], [-2.79, 8.69, 23.67], [-10.03, 5.92, 7.02], [-10.03, 3.24, 7.02], [-8.21, 7.57, 8.29], [-8.21, 4.71, 8.66], [-8.21, 2.14, 10.29], [-10.03, 5.37, 10.85], [-10.03, 9.61, 10.87], [-8.21, 7.57, 11.35], [-10.03, 1.54, 12.3], [-8.21, 3.84, 12.51], [-10.03, 8.55, 13.45], [-8.21, 6.49, 13.92], [-8.21, 10.75, 13.95], [-10.03, 3.22, 14.52], [-10.03, 0.67, 16.12], [-10.03, 8.65, 16.46], [-8.21, 2.1, 17.66], [-8.21, 10.09, 18.0], [-8.2, 7.53, 19.64], [-10.03, 0.07, 20.16], [-10.03, 4.34, 20.02], [-8.22, 2.29, 20.65], [-10.03, 6.96, 21.68], [-8.16, 9.32, 21.73], [-10.04, 3.4, 22.6], [-8.17, 1.47, 23.43], [-8.23, 5.48, 23.39], [-10.03, 8.95, 23.73], [-1.8, 1.9, 36.18], [-4.53, 1.9, 34.2], [-1.79, 1.91, 32.21], [-4.53, 1.92, 30.21], [-1.76, 1.9, 28.18], [-4.5, 1.81, 26.29], [-1.8, 7.27, 36.18], [-4.53, 7.27, 34.2], [-1.79, 7.28, 32.21], [-4.53, 7.28, 30.18], [-1.75, 7.29, 28.09], [-4.52, 7.46, 26.2], [-10.01, 9.96, 36.18], [-1.8, 9.96, 34.2], [-10.0, 9.97, 32.21], [-1.81, 9.96, 30.18], [-10.0, 9.95, 28.26], [-1.47, 10.05, 26.15], [-7.27, 1.9, 36.18], [-10.01, 1.9, 34.2], [-7.27, 1.91, 32.21], [-10.0, 1.88, 30.21], [-7.27, 1.91, 28.17], [-9.99, 2.1, 26.17], [-10.01, 4.58, 36.18], [-1.8, 4.59, 34.2], [-10.0, 4.59, 32.21], [-1.78, 4.6, 30.19], [-10.01, 4.54, 28.24], [-2.01, 4.53, 26.21], [-7.27, 7.27, 36.18], [-10.01, 7.27, 34.2], [-7.27, 7.28, 32.21], [-10.0, 7.28, 30.17], [-7.31, 7.3, 28.09], [-10.01, 6.81, 26.02], [-4.54, 9.96, 36.18], [-7.27, 9.96, 34.2], [-4.53, 9.97, 32.21], [-7.24, 9.96, 30.19], [-4.55, 9.98, 28.18], [-7.59, 10.06, 26.16], [-4.54, 4.58, 36.18], [-7.27, 4.59, 34.2], [-4.53, 4.59, 32.21], [-7.28, 4.6, 30.18], [-4.52, 4.62, 28.24], [-7.02, 4.56, 26.19]], "relaxed_positions_A": [[-6.38, 5.92, 7.02], [-6.38, 3.24, 7.02], [-4.56, 7.57, 8.29], [-4.56, 4.71, 8.66], [-4.56, 2.14, 10.29], [-6.38, 5.37, 10.85], [-6.38, 9.61, 10.87], [-4.56, 7.57, 11.35], [-6.38, 1.54, 12.3], [-4.56, 3.84, 12.51], [-6.38, 8.55, 13.45], [-4.56, 6.49, 13.92], [-4.56, 10.75, 13.95], [-6.38, 3.22, 14.52], [-6.38, 0.67, 16.12], [-6.38, 8.65, 16.46], [-4.56, 2.1, 17.66], [-4.56, 10.09, 18.0], [-4.56, 7.47, 19.53], [-6.39, 0.05, 20.13], [-6.42, 4.34, 20.08], [-4.56, 2.35, 20.59], [-6.45, 6.93, 21.51], [-4.56, 9.17, 21.7], [-6.27, 3.32, 22.6], [-4.56, 1.15, 23.12], [-4.55, 4.7, 24.44], [-6.32, 8.54, 23.72], [-2.74, 5.92, 7.02], [-2.73, 3.24, 7.02], [-0.91, 7.57, 8.29], [-0.91, 4.71, 8.66], [-0.91, 2.14, 10.29], [-2.73, 5.37, 10.85], [-2.74, 9.61, 10.87], [-0.91, 7.57, 11.35], [-2.74, 1.54, 12.3], [-0.91, 3.84, 12.51], [-2.74, 8.55, 13.45], [-0.91, 6.49, 13.92], [-0.91, 10.75, 13.95], [-2.74, 3.22, 14.52], [-2.74, 0.67, 16.12], [-2.74, 8.65, 16.46], [-0.91, 2.1, 17.66], [-0.91, 10.09, 18.0], [-0.86, 7.55, 19.57], [-2.73, 0.05, 20.13], [-2.7, 4.34, 20.08], [-0.89, 2.28, 20.69], [-2.66, 6.93, 21.51], [-0.98, 9.25, 21.74], [-2.85, 3.32, 22.6], [-0.97, 1.47, 23.46], [-0.95, 5.47, 23.36], [-2.79, 8.54, 23.71], [-10.03, 5.92, 7.02], [-10.03, 3.24, 7.02], [-8.21, 7.57, 8.29], [-8.21, 4.71, 8.66], [-8.21, 2.14, 10.29], [-10.03, 5.37, 10.85], [-10.03, 9.61, 10.87], [-8.21, 7.57, 11.35], [-10.03, 1.54, 12.3], [-8.21, 3.84, 12.51], [-10.03, 8.55, 13.45], [-8.21, 6.49, 13.92], [-8.21, 10.75, 13.95], [-10.03, 3.22, 14.52], [-10.03, 0.67, 16.12], [-10.03, 8.65, 16.46], [-8.21, 2.1, 17.66], [-8.21, 10.09, 18.0], [-8.25, 7.55, 19.57], [-10.03, 0.05, 20.19], [-10.03, 4.33, 20.09], [-8.23, 2.28, 20.69], [-10.03, 6.94, 21.65], [-8.13, 9.25, 21.74], [-10.03, 3.39, 22.65], [-8.14, 1.46, 23.46], [-8.16, 5.46, 23.36], [-10.03, 8.9, 23.72], [-1.81, 1.86, 36.24], [-4.54, 1.86, 34.26], [-1.8, 1.87, 32.27], [-4.54, 1.88, 30.23], [-1.8, 1.85, 28.25], [-4.54, 1.85, 26.27], [-1.81, 7.23, 36.24], [-4.54, 7.23, 34.26], [-1.8, 7.24, 32.27], [-4.54, 7.26, 30.21], [-1.76, 7.25, 28.16], [-4.54, 7.4, 26.28], [-10.02, 9.92, 36.24], [-1.81, 9.92, 34.26], [-10.01, 9.93, 32.27], [-1.82, 9.92, 30.2], [-10.01, 9.92, 28.28], [-1.54, 10.0, 26.2], [-7.28, 1.86, 36.24], [-10.02, 1.86, 34.26], [-7.28, 1.87, 32.27], [-10.01, 1.85, 30.22], [-7.28, 1.85, 28.25], [-10.02, 1.97, 26.23], [-10.02, 4.54, 36.24], [-1.81, 4.55, 34.26], [-10.01, 4.55, 32.27], [-1.8, 4.56, 30.23], [-10.02, 4.5, 28.27], [-1.85, 4.46, 26.31], [-7.28, 7.23, 36.24], [-10.02, 7.23, 34.26], [-7.28, 7.24, 32.27], [-10.01, 7.24, 30.18], [-7.32, 7.25, 28.16], [-10.02, 6.82, 26.05], [-4.55, 9.92, 36.24], [-7.28, 9.92, 34.26], [-4.54, 9.93, 32.27], [-7.26, 9.92, 30.2], [-4.54, 9.98, 28.19], [-7.54, 10.0, 26.21], [-4.55, 4.54, 36.24], [-7.28, 4.55, 34.26], [-4.54, 4.55, 32.27], [-7.28, 4.56, 30.23], [-4.54, 4.58, 28.29], [-7.24, 4.47, 26.32]], "largest_force_eV_per_A": 0.054}, "notes_on_the_results": {"warnings": ["The joined cell has rearranged, moving an atom of Te in Nb₃Te₄ by 1.4 Å, and another search could end elsewhere.", "The crystals have begun to react or mix, and the values include that. These atoms have lost at least half of their shortest bonds to their own crystal, and are bonded to the other: 1 Te of Nb₃Te₄ (from Nb to Sr)."]}, "run_times": ["structure search with the learned potential PET-MAD and D3 (132 atoms): 104 s on 16 vCPUs (AMD EPYC).", "r²SCAN+rVV10 relaxation of a slab in our DFT code, 5 runs (84 to 132 atoms): 66 to 2,149 s each on 16 vCPUs (AMD EPYC, Intel Xeon).", "r²SCAN+rVV10 single point of a slab in our DFT code, 3 runs (132 atoms): 227 to 253 s each on 60 vCPUs (AMD EPYC, Intel Xeon).", "r²SCAN+rVV10 single point of a slab in our DFT code, 2 runs (84 atoms): 71 to 213 s each on 16 vCPUs (AMD EPYC, Intel Xeon).", "r²SCAN+rVV10 relaxation of a slab in our DFT code, 2 runs (48 atoms): 198 to 211 s each on 16 vCPUs (Intel Xeon).", "r²SCAN+rVV10 single point of a slab in our DFT code, 2 runs (48 atoms): 292 to 319 s each on 16 vCPUs (Intel Xeon)."]}